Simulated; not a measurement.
{"formula": "LiWP2O7", "space_group": "P2_1", "property": "Bader charges", "method": {"name": "r²SCAN+U (U = 3 eV on W), with Bader's analysis of the density", "program": "our DFT code", "known_error": "In our tests on over 100 crystals, our DFT code's and VASP's mean charges of an element differed by 0.01 e in the median, and by about 0.3 e at most, in perchlorates, where our DFT code's match a calculation with all the electrons."}, "notes": ["Sites are numbered by element in the order of the structure's list, and are given only where an element's atoms differ by 0.05 e or more.", "A Bader charge is not an oxidation state: in a salt it's usually smaller, and in an alloy it also counts how the atoms share the space.", "Our own script averages the atoms' charges, and gives any maximum of the density on a bond between two like atoms of a non-metal or metalloid to those atoms.", "The values leave out spin–orbit coupling.", "The remaining notes are on the crystal's structure and ground state.", "The gap in r²SCAN+U may be too narrow, but a U on Mo or W can also open a gap in a crystal that is really a metal.", "The magnetic orders were compared without spin–orbit coupling, which is strong on W, and can change which is lowest.", "r²SCAN+U can choose the wrong magnetic order, or give one to a crystal that really has none."], "caution": "The crystal's structure or ground state is in some doubt; see the notes after the results.", "structure": {"cell": {"a": 4.905, "b": 8.5, "c": 7.057, "beta": 108.72}, "sites": [["Li", "2a", 0.1862, 0, 0.1676], ["W", "2a", 0.2094, 0.3543, 0.2246], ["P", "2a", 0.2096, 0.0683, 0.5798], ["P", "2a", 0.4045, 0.6766, 0.0346], ["O", "2a", 0.0544, 0.5382, 0.3607], ["O", "2a", 0.1389, 0.1505, 0.3787], ["O", "2a", 0.2093, 0.8204, 0.9956], ["O", "2a", 0.2353, 0.5235, 0.01], ["O", "2a", 0.3832, 0.9202, 0.5816], ["O", "2a", 0.3929, 0.1733, 0.0892], ["O", "2a", 0.4074, 0.1947, 0.7356]], "relaxed_in": "r²SCAN+U (U = 3 eV on W)", "starting_structure": "a calculated one from the Alexandria database"}, "values": {"mean_charges_e": {"Li": 0.92, "W": 2.17, "P": 3.89, "O": -1.55}, "charges_of_unlike_sites_e": {"O1": -1.52, "O2": -1.56, "O3": -1.56, "O4": -1.55, "O5": -1.53, "O6": -1.55, "O7": -1.61}, "mean_basin_volumes_Å3": {"Li": 3.5, "W": 13.8, "P": 2.8, "O": 16.2}}, "ground_state": {"method": "r²SCAN+U", "program": "our DFT code", "energy_above_hull_meV_per_atom": 6, "magnetic_order": "ferromagnetic", "kind_of_order_is_decided_in_this_method": false}, "notes_on_the_results": {"notes": ["The basins leave out 2% of the cell, where the density is under 0.001 electrons per bohr³.", "The remaining notes are on the crystal's structure and ground state.", "The lowest calculated mixture of competing phases rests on the fitted energy of W, with which that metal's compounds are usually off by 0.1 eV for each of its atoms, and seldom by over 0.3. Alloys and other metal-rich compounds of W are left out in r²SCAN+U, and one of them might lower the mixture.", "The magnetic order is undecided, since the lowest states are too close to rank with confidence.", "The gap depends on the order: in r²SCAN+U and on the same k-points, another state, with opposed spins and no net moment, has a gap that is 0.20 eV wider."]}, "run_times": {"this_property": ["Our DFT code, r²SCAN+U single point with Bader charges (22 atoms, 144 k-points, spin-polarised): 89 s on 16 vCPUs (Intel Xeon)."]}}